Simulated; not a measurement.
{"molecule": "ZrH2", "what": "How zirconium dihydride ionises, takes up an electron and breaks into ions, in the gas", "formula": "H2Zr", "about": "Each species is calculated as one molecule in vacuum, in its lowest form found. Molecules are chosen to fill series, and some have never been made.", "series": ["The ions of MH2, in the gas", "The ions of ZrHX, in the gas", "The ions of ZrX2, in the gas", "The ions of ZrCp₂₋ₙHₙ, in the gas", "The ions of ZrHₙ, in the gas", "The ions of ZrH2Fₙ, in the gas", "The ions of ZrH₂₋ₙFₙ, in the gas", "The ions of ZrH2Clₙ, in the gas", "The ions of ZrH₂₋ₙClₙ, in the gas", "Ions by the loss of H from MH2, in the gas", "Ions by the loss of H from ZrHX, in the gas", "Ions by the loss of X from ZrHX, in the gas", "Ions by the loss of X from ZrX2, in the gas", "Ions by the loss of H from ZrHₙ, in the gas", "Ions by the loss of H from ZrH2Fₙ, in the gas", "Ions by the loss of H from ZrH2Clₙ, in the gas"], "method": {"program": "PySCF 2.15.1, with density fitting. Our own code converges most of its orbitals, by direct minimisation, moves the atoms, and does some of its sums in a faster order.", "structures": "Relaxed in ωB97X-D3(BJ) and def2-TZVP (def2-SVP on C and H past 12 atoms), with core potentials beyond Kr, and with diffuse s and p functions for an anion. Differences of its forces gave the harmonic vibrations. Hirshfeld's charges and spins rest on spherical, spin-restricted Hartree–Fock atoms in their ground configurations, with fractional fillings.", "search": "A neutral's shapes, conformers and spins were searched with the learned potential OrbMol-v2, and then with DFT. Each ion was relaxed in its likely spins, first in def2-SVP, from the neutral's structure, from forms that the potential proposed and, with up to 8 atoms, from stretched and bent ones. It's the lowest form that any start reached, even if its bonds changed. Other isomers weren't searched for, and may lie lower.", "energies": "Differences of single points on those structures, with all electrons and scalar relativity (X2C), in x2c-TZVPPall with diffuse s, p and d functions (on H, x2c-TZVPall with a diffuse s). Each electronic state is the lowest found in ωB97X-D3(BJ), and the other methods start from it. Open shells are unrestricted, and so is a singlet where that was found to lower it. The main method is ωB97M-V, whose VV10 term is added after convergence, and B2GP-PLYP is a double hybrid. Each species has the spin that is lowest in ωB97M-V, unless all three other functionals put another lower. PBE0, and r²SCAN more so, tend to spread a hole or an extra electron too widely, which makes such ions too stable. An anion counts only if it holds its electron, in ωB97M-V and at its own structure, since the energy of one that doesn't depends on the basis.", "CCSD(T)": "On BHandHLYP's determinant of the same state, in x2c-QZVPPall with diffuse s to f functions (on H, x2c-TZVPPall with diffuse s and p). The empty orbitals are cut to the natural ones with fillings over about 10⁻⁴, and MP2 adds the rest. The valence is correlated, with the outer core of groups 1 to 12 and the filled d shell of groups 13 and 14. It isn't extrapolated to a complete basis.", "shared_terms": "Every method's value includes the same spin–orbit shift, from two-component X2C with Boettger's screening, in a split-valence basis, with 30% exact and 70% non-collinear Slater exchange, whose spin part is scaled where a transition metal's spin would otherwise change. In tests that scaling itself lowered a state by up to 0.14 eV (2% of an ionisation energy), and which states had it isn't recorded. The shift can also miss much of a degenerate level's lowering, which matters most in small radicals of heavy metals. Adiabatic values and thresholds are for 0 K, with the same unscaled zero-point energies. Vertical ones have none. An affinity is positive where the anion lies below the neutral.", "neutrals_whose_search_was_refined_in_PBE0-D3(BJ)_in_dft": ["ZrH2", "ZrH"]}, "checks_against_measurements": ["On 24 measured vertical ionisation energies of transition metals' compounds (d⁰ and d¹⁰ halides and oxides, metallocenes and two carbonyls), ωB97M-V is off by a mean of 0.22 eV (2.3%), which passes the limit of 5% that was set beforehand, as do its trends. It had no case like this one, so this counts as unchecked.", "On 23 measured adiabatic ionisation energies of transition metals' compounds (small oxides, carbonyls, Cp compounds and three monofluorides), ωB97M-V is off by a mean of 0.22 eV (2.9%), which passes the limit of 5% that was set beforehand, as do its trends. It had no case like this one, so this counts as unchecked.", "On 36 measured adiabatic electron affinities of transition metals' compounds (mostly oxides and carbonyls, with only two halides), ωB97M-V is off by a mean of 0.20 eV (9.8%), which passes the limit of 12% that was set beforehand, as do its trends. Its mean signed error is -5.6%, and its largest is 0.82 eV. Its differences between related molecules are 32% off, and 71 of the 72 that are clearly not zero have the right sign. The other methods' mean errors are PBE0-D3(BJ) 9.5% on 36, r²SCAN-D4 10.7% on 36, B2GP-PLYP-D3(BJ) 18.5% on 36, CCSD(T) 4.9% on 30.", "On 14 measured vertical detachment energies (two thirds of them of metal halides' closed-shell anions), ωB97M-V is off by a mean of 0.13 eV (2.7%), but that is too few to judge. It gave no value for 1 more. Its mean signed error is -2.0%, and its largest is 0.22 eV. Its differences between related molecules are 17% off, and 5 of the 5 that are clearly not zero have the right sign. The other methods' mean errors are PBE0-D3(BJ) 11.1% on 14, r²SCAN-D4 15.0% on 14, B2GP-PLYP-D3(BJ) 5.4% on 14, CCSD(T) 1.2% on 14.", "On 16 measured thresholds of dissociative ionisation (of halomethanes, three hydrides and three carbonyls), ωB97M-V is off by a mean of 0.25 eV (2.1%), which passes the limit of 3% that was set beforehand, as do its trends. It had no case like this one, so this counts as unchecked.", "Vertical affinities and the other thresholds have no check of their own."], "check_of_the_search": "120 of these molecules, of up to 25 atoms, were drawn at random and calculated again from other starts, with twice the search. Of 63 main-group ones, 59 kept their ionisation energies and adiabatic affinity within 0.05 eV (about 0.5% of an ionisation energy), and in 1 a value changed by over 0.2 eV or only one search found the ion. Of 57 with a transition metal, 54 kept their ionisation energies and adiabatic affinity within 0.05 eV (about 0.5% of an ionisation energy), and in none a value changed by over 0.2 eV or only one search found the ion.", "check_in_a_second_code": "Psi4 1.11 repeated ωB97M-V's single points for 56 small molecules drawn at random, from its own first guess and with no search for the electronic state. Of 99 adiabatic ionisation energies and affinities, 88 agree within 0.02 eV (about 0.2% of an ionisation energy, or 1% of an affinity), and 9 differ by over 0.1 eV. In 8 of those Psi4's total energies are the higher, as they would be if it stopped in a higher state. The median difference is 0.3 meV. ", "doubts": ["Some of these results are doubtful; see the notes after them."], "ionisation": {"vertical_ionisation_energy": {"eV": {"ωB97M-V": 6.93, "PBE0-D3(BJ)": 7.09, "r²SCAN-D4": 7.21, "B2GP-PLYP-D3(BJ)": 7.02, "CCSD(T)": 7.02}, "agreement": "They agree on its sign, and span 0.28 eV (4% of ωB97M-V's).", "of_which_eV": {"spin–orbit": 0.0}}, "adiabatic_ionisation_energy": {"eV": {"ωB97M-V": 6.87, "PBE0-D3(BJ)": 7.03, "r²SCAN-D4": 7.15, "B2GP-PLYP-D3(BJ)": 6.96, "CCSD(T)": 6.97}, "agreement": "They agree on its sign, and span 0.28 eV (4% of ωB97M-V's).", "of_which_eV": {"zero-point": 0.03, "spin–orbit": 0.0}}, "the_ion's_relaxation_from_the_neutral's_structure_in_ωB97M-V_eV": -0.09, "the_orbital_that_is_emptied_in_ωB97M-V": {"percent_on": {"Zr 5s": 48, "Zr 4d": 47, "beyond the free atoms' filled and partly filled shells": 5}, "rms_radius_Å": 1.8, "without_that_electron_it_is_a": "doublet"}}, "attachment": {"vertical_electron_affinity": {"eV": {"ωB97M-V": 0.6, "PBE0-D3(BJ)": 0.56, "r²SCAN-D4": 0.59, "B2GP-PLYP-D3(BJ)": 0.5, "CCSD(T)": 0.75}, "agreement": "They agree on its sign, and span 0.25 eV (42% of ωB97M-V's).", "of_which_eV": {"spin–orbit": 0.03}}, "adiabatic_electron_affinity": {"eV": {"ωB97M-V": 0.7, "PBE0-D3(BJ)": 0.61, "r²SCAN-D4": 0.63, "B2GP-PLYP-D3(BJ)": 0.58, "CCSD(T)": 0.86}, "agreement": "They agree on its sign, and span 0.28 eV (40% of ωB97M-V's).", "of_which_eV": {"zero-point": 0.04, "spin–orbit": 0.02}}, "anion's_vertical_detachment_energy": {"eV": {"ωB97M-V": 0.74, "PBE0-D3(BJ)": 0.67, "r²SCAN-D4": 0.7, "B2GP-PLYP-D3(BJ)": 0.62, "CCSD(T)": 0.88}, "agreement": "They agree on its sign, and span 0.26 eV (35% of ωB97M-V's).", "of_which_eV": {"spin–orbit": 0.02}}, "the_ion's_relaxation_from_the_neutral's_structure_in_ωB97M-V_eV": -0.06, "the_extra_electron's_orbital_in_the_relaxed_anion_in_ωB97M-V": {"percent_on": {"Zr 5s": 51, "Zr 4d": 36, "beyond the free atoms' filled and partly filled shells": 12}, "rms_radius_Å": 2.5, "without_that_electron_it_is_a": "triplet"}}, "breaking": {"a_threshold_is": "The least energy that an electron has to bring, for two parts at rest in their lowest forms. An ion can appear later than that, since no barrier or rate of breaking is calculated, and attachment happens only at the molecule's resonances, which aren't calculated either. A negative threshold means that the step gives out energy. To break a bond into neutrals or an ion pair, an electron usually has to excite the molecule first, which can take several eV more than the energy given. Only the breaks that are listed were calculated, and another, such as one within a ligand or the loss of H2 or HX, may need less.", "breaks": [{"parts": [{"species": "ZrH", "name": "zirconium monohydride", "spins": {"ZrH": "quartet", "ZrH⁺": "triplet", "ZrH⁻": "triplet"}, "in_ωB97M-V_eV": {"adiabatic ionisation energy": 6.42, "adiabatic electron affinity": 0.76}}, {"species": "H", "name": "hydrogen atom", "spins": {"H": "doublet", "H⁺": "singlet", "H⁻": "singlet"}, "in_ωB97M-V_eV": {"adiabatic ionisation energy": 13.45, "adiabatic electron affinity": 0.76}}], "thresholds": [{"bond dissociation energy at 0 K": "ZrH2 → ZrH + H", "eV": {"ωB97M-V": 3.05, "PBE0-D3(BJ)": 2.86, "r²SCAN-D4": 2.87, "B2GP-PLYP-D3(BJ)": 2.99, "CCSD(T)": 3.07}, "agreement": "They agree on its sign, and span 0.21 eV (7% of ωB97M-V's).", "of_which_eV": {"zero-point": -0.14, "spin–orbit": 0.0}}, {"dissociative ionisation": "e⁻ + ZrH2 → ZrH⁺ + H + 2 e⁻", "eV": {"ωB97M-V": 9.47, "PBE0-D3(BJ)": 9.52, "r²SCAN-D4": 9.67, "B2GP-PLYP-D3(BJ)": 9.5, "CCSD(T)": 9.63}, "agreement": "They agree on its sign, and span 0.20 eV (2% of ωB97M-V's).", "of_which_eV": {"zero-point": -0.13, "spin–orbit": 0.0}, "dissociation_energy_of_ZrH2⁺_into_these_in_ωB97M-V_eV": 2.61}, {"dissociative ionisation": "e⁻ + ZrH2 → ZrH + H⁺ + 2 e⁻", "eV": {"ωB97M-V": 16.51, "PBE0-D3(BJ)": 16.5, "r²SCAN-D4": 16.48, "B2GP-PLYP-D3(BJ)": 16.57, "CCSD(T)": 16.67}, "agreement": "They agree on its sign, and span 0.19 eV (1% of ωB97M-V's).", "of_which_eV": {"zero-point": -0.14, "spin–orbit": 0.0}, "dissociation_energy_of_ZrH2⁺_into_these_in_ωB97M-V_eV": 9.64}, {"dissociative attachment": "e⁻ + ZrH2 → ZrH⁻ + H", "eV": {"ωB97M-V": 2.3, "PBE0-D3(BJ)": 2.25, "r²SCAN-D4": 2.26, "B2GP-PLYP-D3(BJ)": 2.3, "CCSD(T)": 2.13}, "agreement": "They agree on its sign, and span 0.17 eV (7% of ωB97M-V's).", "of_which_eV": {"zero-point": -0.16, "spin–orbit": -0.01}, "dissociation_energy_of_ZrH2⁻_into_these_in_ωB97M-V_eV": 3.0}, {"dissociative attachment": "e⁻ + ZrH2 → ZrH + H⁻", "eV": {"ωB97M-V": 2.29, "PBE0-D3(BJ)": 2.28, "r²SCAN-D4": 2.19, "B2GP-PLYP-D3(BJ)": 2.48, "CCSD(T)": 2.35}, "agreement": "They agree on its sign, and span 0.29 eV (13% of ωB97M-V's).", "of_which_eV": {"zero-point": -0.14, "spin–orbit": 0.0}, "dissociation_energy_of_ZrH2⁻_into_these_in_ωB97M-V_eV": 2.99}, {"ion pair": "e⁻ + ZrH2 → ZrH⁺ + H⁻ + e⁻", "eV": {"ωB97M-V": 8.71, "PBE0-D3(BJ)": 8.94, "r²SCAN-D4": 8.99, "B2GP-PLYP-D3(BJ)": 8.99, "CCSD(T)": 8.91}, "agreement": "They agree on its sign, and span 0.28 eV (3% of ωB97M-V's).", "of_which_eV": {"zero-point": -0.13, "spin–orbit": 0.0}}]}], "notes": ["In ωB97M-V the lowest dissociative ionisation here is e⁻ + ZrH2 → ZrH⁺ + H + 2 e⁻, at 9.47 eV. It's the lowest in the other methods too.", "In ωB97M-V the lowest dissociative attachment here is e⁻ + ZrH2 → ZrH + H⁻, at 2.29 eV. Another is lower in PBE0-D3(BJ), B2GP-PLYP-D3(BJ) and CCSD(T)."]}, "structures": [{"species": "ZrH2", "spin": "triplet", "⟨S²⟩_in_ωB97M-V": 2.0, "spins_relaxed": ["singlet", "triplet"], "electronic_energies_of_other_low_spins_over_this_one_eV": {"singlet": {"ωB97M-V": 0.09, "PBE0-D3(BJ)": 0.15, "r²SCAN-D4": 0.15, "B2GP-PLYP-D3(BJ)": 0.12, "note": "This is a mixture of spins (⟨S²⟩ is 0.85 in ωB97M-V), so the pure singlet's gap may differ much. It's probably about twice as large."}}, "in_ωB97X-D3(BJ)": {"parts": [{"part": "Zr", "count": 1, "Hirshfeld_charge_e": 0.42, "Hirshfeld_spin": 1.98}, {"part": "H", "count": 2, "distances_Å": {"Zr–H": 1.871}, "Hirshfeld_charge_e": -0.21, "Hirshfeld_spin": 0.01}], "angles_degrees": {"H–Zr–H": [121]}, "zero_point_energy_eV": 0.238, "harmonic_wavenumbers_cm⁻¹": "576 1615 1644", "atoms_Å": "Zr 0.000 0.000 0.000; H -1.753 -0.432 0.492; H 0.988 -1.110 -1.137"}}, {"species": "ZrH2⁺", "spin": "doublet", "⟨S²⟩_in_ωB97M-V": 0.75, "spins_relaxed": ["doublet", "quartet"], "starts_relaxed": {"by the learned potential": 36, "by DFT": 9}, "in_ωB97X-D3(BJ)": {"parts": [{"part": "Zr", "count": 1, "Hirshfeld_charge_e": 1.25, "Hirshfeld_spin": 1.0}, {"part": "H", "count": 2, "distances_Å": {"Zr–H": 1.799}, "Hirshfeld_charge_e": -0.12, "Hirshfeld_spin": 0.0}], "angles_degrees": {"H–Zr–H": [113]}, "zero_point_energy_eV": 0.266, "harmonic_wavenumbers_cm⁻¹": "628 1815 1849", "atoms_Å": "Zr 0.000 0.000 0.000; H -1.654 -0.549 0.445; H 0.875 -1.164 -1.056"}}, {"species": "ZrH2⁻", "spin": "doublet", "⟨S²⟩_in_ωB97M-V": 0.77, "spins_relaxed": ["doublet", "quartet"], "electronic_energies_of_other_low_spins_over_this_one_eV": {"quartet": {"ωB97M-V": 0.21, "PBE0-D3(BJ)": 0.04, "r²SCAN-D4": 0.0, "B2GP-PLYP-D3(BJ)": 0.19}}, "starts_relaxed": {"by the learned potential": 36, "by DFT": 14}, "in_ωB97X-D3(BJ)": {"parts": [{"part": "Zr", "count": 1, "Hirshfeld_charge_e": -0.45, "Hirshfeld_spin": 1.0}, {"part": "H", "count": 2, "distances_Å": {"Zr–H": 1.935}, "Hirshfeld_charge_e": -0.27, "Hirshfeld_spin": 0.0}], "angles_degrees": {"H–Zr–H": [133]}, "zero_point_energy_eV": 0.198, "harmonic_wavenumbers_cm⁻¹": "404 1355 1433", "atoms_Å": "Zr 0.000 0.000 0.000; H -1.795 -0.170 0.703; H 1.079 -1.096 -1.175"}}], "notes_on_the_results": {"doubts": ["In the reference determinant of B2GP-PLYP-D3(BJ), ZrH2⁻ is a mixture of spins (⟨S²⟩ is 1.32, against 0.75 for a pure doublet), which makes B2GP-PLYP-D3(BJ) less sure.", "The doublet of ZrH lies too close to its quartet to be sure of its spin.", "In the reference determinant of B2GP-PLYP-D3(BJ), ZrH⁻ is a mixture of spins (⟨S²⟩ is 2.27, against 2.00 for a pure triplet), which makes B2GP-PLYP-D3(BJ) less sure.", "In the reference determinant of CCSD(T), ZrH2⁻ at the neutral's structure is a mixture of spins (⟨S²⟩ is 1.15, against 0.75 for a pure doublet), which makes CCSD(T) and B2GP-PLYP-D3(BJ) less sure."]}, "run_times": ["ωB97X-D3(BJ) relaxations of a neutral species, with its vibrations, and its single points in four functionals and with spin–orbit coupling, and its ions at that structure, its Hartree–Fock orbitals and its dipole in small fields, in PySCF, 3 runs (1 to 3 atoms): 6 to 191 s each on 4 vCPUs (AMD EPYC, Intel Xeon).", "CCSD(T) in a quadruple-zeta basis, in PySCF, 9 runs (1 to 3 atoms): 4 to 56 s each on 4 vCPUs (AMD EPYC, Intel Xeon).", "search over the ions' shapes, conformers and spins, with the learned potential OrbMol-v2 (3 atoms): 16 s on 4 vCPUs (AMD EPYC).", "ωB97X-D3(BJ) relaxations of a cation, with its vibrations, and its single points in four functionals and with spin–orbit coupling, in PySCF, 3 runs (1 to 3 atoms): 4 to 94 s each on 4 vCPUs (AMD EPYC, Intel Xeon).", "ωB97X-D3(BJ) relaxations of an anion, with its vibrations, and its single points in four functionals and with spin–orbit coupling, in PySCF, 3 runs (1 to 3 atoms): 4 to 186 s each on 4 vCPUs (AMD EPYC, Intel Xeon)."]}